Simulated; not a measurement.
{"formula": "SrTiO3", "space_group": "Imma", "property": "point defect", "of": {"defect": "Cl on O's site", "site": ["O", "8g", 0.25, 0.5115, 0.25]}, "method": {"name": "r²SCAN supercell at one k-point, searched from several starting structures in PBEsol, relaxed in VASP, given its energies by single points in our DFT code, corrected for its size, and set against HSE06's band edges", "program": "VASP 6.6.1 for the supercells' structures, with our DFT code for their energies, our DFT code for the band edges and the permittivity, and pydefect 0.10.1 for the correction", "known_error": "Twenty donors' levels were 0.15 eV from measured ones on average, but the seven deeper than 0.1 eV were 0.4 off and the worst 1.4; formation energies were 0.5 eV off for Schottky and Frenkel pairs, nearly all in halides, and a like calculation of neutral oxygen vacancies was 0.8 eV off. All those tests but the oxygen vacancies' had VASP's energies for the supercells, and not our DFT code's. The cells weren't relaxed again in our DFT code, which would usually change the energies only slightly."}, "notes": ["Only the nearest neighbours are listed, so longer bonds may be left out. In such a compound of Ti, HSE06's gap may be too wide as well as too narrow, and the levels' depths err with it. The edges' error also passes into the formation energies of charged states, and of those with a shallow or localised carrier.", "The remaining notes are on the crystal's structure and ground state.", "The gap in r²SCAN is typically 20 to 30% too narrow, by our tests."], "caution": "Some of these results are doubtful; see the notes after them.", "structure": {"cell": {"a": 5.522, "b": 7.805, "c": 5.53}, "sites": [["Sr", "4e", 0, 0.25, 0.5003], ["Ti", "4a", 0, 0, 0], ["O", "4e", 0, 0.25, 0.0228], ["O", "8g", 0.25, 0.5115, 0.25]], "relaxed_in": "r²SCAN", "starting_structure": "a calculated one from the Open Quantum Materials Database"}, "values": {"host_band_gap_eV": 3.38, "stable_charges": [1, 0], "further_charges_may_be_stable": true, "transition_levels": [{"charges": "+1/0", "above_valence_band_eV": 3.38, "below_conduction_band_eV": 0.0, "kind": "shallow donor"}], "formation_energy_with_fermi_level_at_valence_band_top_eV": {"+1": -0.88, "0": 2.5}, "formation_energy_with_fermi_level_in_mid_gap_eV": 0.81, "growth_for_these_energies": {"favours_the_defect": "most", "chemical_potentials_from_elements_at_0_K_eV": {"Cl": -3.1, "O": -4.65}, "in_equilibrium_with": ["solid SrCl₂ from the Materials Project", "solid TiO from the Materials Project"]}}, "ground_state": {"method": "r²SCAN", "program": "our DFT code", "energy_above_hull_meV_per_atom": 0, "magnetic_order": "none"}, "notes_on_the_results": {"notes": ["By its imaginary polar vibration the perfect crystal would distort at 0 K, and these numbers are for the undistorted form.", "Charges from +1 to −1 were calculated, in a supercell of 60 atoms whose images lie 9.6 Å apart. There, at one mean-value k-point, away from Γ, VASP relaxed ten defect structures with PBEsol, and then, with r²SCAN, the best at each charge that the defect held. A relaxation stops, often at its first step in the second functional, once it is predicted to gain under 4 meV more in the first or 8 meV in the second, and that gain is counted. One that runs out of steps may have up to 50 meV left. The size correction (after Kumagai and Oba) uses a static permittivity taken as over 200. In our DFT code's perturbation theory with r²SCAN a polar vibration is imaginary, at 91i cm⁻¹, so the crystal has no static permittivity of its own, and that vibration is taken as real and very soft. Of two sites it is on the one that is lowest at a charge of +1, by 0.20 eV in PBEsol. Its other charges were started only there, and on another site its levels may differ.", "Aligned by the mean electrostatic potential, HSE06's valence-band top lies 0.70 eV below r²SCAN's, and its conduction-band bottom 0.40 eV above r²SCAN's, whose gap is 2.28 eV with the supercell's settings. Unless it is said below, a deep level stays put while those edges move, so its depth changes by that edge's shift.", "The formation energies and levels are from single points in our DFT code with r²SCAN, at the same k-point, on the structures that VASP relaxed: the perfect cell's and the defect's at a charge of +1. The elements' energies are our DFT code's too, as the chemical potentials are. The structures, the spins, the orbitals that decide which states count and the band masses are VASP's. So are r²SCAN's own gap and band edges above.", "The level (+1/0) is shallow: no deeper state of its electron was found by a search that began in PBEsol, and a hydrogen-like model with a calculated band mass of 0.85 free-electron masses binds it by under 0.01 eV.", "At a charge of +1, it has 2 Ti at 2.32 Å, 4 Sr at 2.75 to 3.07 Å and 2 O at 2.82 Å, where O had 2 Ti at 1.96 Å, 4 Sr at 2.70 to 2.83 Å and 2 O at 2.77 Å, and lies 0.3 Å off the site.", "At a charge of −1 the extra electrons spread widely from each of the search's usual starting structures that settled in PBEsol, whose conduction band lies too low. So three distorted starting structures were relaxed again at a k-point where that band lies 0.10 eV higher. None gave a settled structure with those electrons localised in the gap. A DX centre isn't ruled out.", "Cl₂ and O₂ are taken as no richer than at 1000 K and 1 bar, and all else is at 0 K. With the Fermi level less than 0.88 eV above the valence-band top its energy is below zero, so it would form until it had pushed the Fermi level back. The supercell's shape and volume were held, and the strain around this Cl reaches its images, so the formation energies may be too high or too low.", "The remaining notes are on the crystal's structure and ground state.", "The crystal's relaxation began in space group Pnma with 20 atoms in the primitive cell, and ended within 0.03 Å of the higher symmetry of space group Imma."]}, "run_times": {"this_property": ["Our DFT code, r²SCAN single point, 2 runs (10 atoms): 5 s (4×4×4 k-mesh) and 11 s (300 k-points) on 4 vCPUs (Intel Xeon).", "Our DFT code, HSE06 single point with band energies (10 atoms, 4×4×4 k-mesh, bands at 4 k-points): 26 s on 16 vCPUs (Intel Xeon).", "Our DFT code, r²SCAN single point with band energies (10 atoms, 6×6×6 k-mesh, bands at 4 k-points): 8 s on 4 vCPUs (Intel Xeon).", "Our DFT code, r²SCAN DFPT Γ-point phonons, permittivity and Born charges with their ground state (10 atoms, 5×5×5 k-mesh, further k-points of its own for the field's response): 18 s on 16 vCPUs (AMD EPYC).", "pydefect, finite-size charge corrections, 10 runs: 2 to 3 s each on 4 vCPUs (AMD EPYC), summing to 22 s.", "Our DFT code, r²SCAN single point, 2 runs (60 atoms, 1 k-point): 24 s (charged cell) and 27 s on 4 vCPUs (Intel Xeon).", "Its runs, timed or not, include those on the perfect crystal, and any on an element, but not those behind its hull of competing phases."]}}